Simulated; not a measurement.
{"film": "amorphous In–Ga–Zn oxide (In:Ga:Zn = 1:3:6)", "defect": "one added H", "method": "Plane-wave PAW DFT in VASP 6.6.1, with the potentials In_d, Ga_d_GW, Zn, O and H, at 450 eV, in a periodic amorphous cell of about 72 metal atoms, made self-consistent at the one k-point (¼, ¼, ¼). Each run begins with a rough one in PBEsol, which in a charged cell gives a BRMIX warning, as it starts from neutral atoms. Every run is a single point at a structure that r²SCAN relaxed in our DFT code, in a cell that a learned potential had quenched. A defect's structure is a minimum from a search about one site. It needn't be the lowest there, nor its charge the stable one. The cell has one defect for about 100 O, and a uniform background cancels any charge. Its O are matched to the perfect film's by the least movement, which also names any vacant site, and a distance from the defect is from the nearest of that site and its H. r²SCAN and LAK are meta-GGAs, and HSE06 is a screened hybrid. A shift is a core electron's binding energy, as XPS sees it, less its element's mean in the perfect cell. An initial-state shift has no hole, and is that of the depth of r²SCAN's 1s level, for the metals too. A shift with the hole comes from the cost in total energy of taking an electron from one atom's O 1s, In 3d, Ga 2p or Zn 2p shell and out of the cell, while the valence electrons relax, without spin, and the atoms and the other core electrons are held. That cost less the 1s level's depth is set against its mean over eight O, or two atoms of that metal, drawn at random from the perfect cell, and the difference is added to the initial-state shift. A defect's cell is aligned with the perfect one on the levels of the half of the atoms that lie furthest from the defect. The atoms described are any hydroxyl's O, the nearest metal to any H on metal and, where electrons are trapped, the nearby metal or pair of metals whose spheres gain most s electrons in r²SCAN. Beside an H, those must also match the metals that hold the electrons in our DFT code. If that leaves no O or no metal, the most changed one is added, which is that within 4 Å whose 1s level the defect moves most, up or down. In, Ga and Zn count as bonded to O within 2.65, 2.35 and 2.5 Å, and to H within 2.45, 2.2 and 2.25, and H to O within 1.3.", "film's_making": "The film is modelled by 8 cubic, periodic and stoichiometric cells of 154 atoms, with no surface and no hydrogen of their own. A learned potential cooled each from a melt, at 10 K/ps from 1,900 to 700 K, at no pressure. r²SCAN relaxed the cells to zero pressure, though a cube keeps a shear stress of about 1 GPa, and aged them: it put a vacancy (neutral, and +2) or a proton at each O, or a hydride beside each metal atom, relaxed, undid that and relaxed again, and kept any form that was over 0.04 eV lower with no O–O or metal–metal bond. A wider search can still find lower ones. A sputtered or ALD film isn't made so, and its structure may differ.", "known_errors": "An initial-state shift can have the wrong sign beside a defect: in our first 450 or so defects, r²SCAN's hole added 0.4 to 1.0 eV at a hydroxyl, and took 0.3 to 1.0 eV from a metal with trapped electrons, 0.2 ± 0.1 from a hydride's metal and 0.1 ± 0.2 from an O beside a vacancy. Beside a charged defect that was alone, with no free carriers, the shifts would be roughly 0.2 eV higher for each positive charge and lower for each negative one, which can be 100% of them, and that isn't added. The few drawn atoms leave the zero of the shifts with a hole unsure by about 0.04 eV, or 8% of a shift of 0.5 eV. In five defects' cells, a cutoff of 600 eV or four k-points moved r²SCAN's shifts by at most 0.01 eV, or 2% of their mean size. Between gases, such shifts were within about 5% of those of PySCF with all electrons, though each metal had only two or three gases. No larger cell was tried, and no second code has repeated a film.", "lab_check": "Against hydroxyls' measured O 1s shifts in eight crystalline hydroxides and oxyhydroxides, r²SCAN's were 14% (0.16 eV) off on average, mostly too small, which passes our bar of 25%. LAK's and HSE06's were 12% off. In amorphous InGaZnO₄, ZnGa₂O₄ and ZnAl₂O₄, seven separations of O 1s from a metal's line, less the same in that metal's own oxide, were 92% (0.23 eV) off in r²SCAN, which misses that bar, though the sources themselves scatter by 0.1 to 0.3 eV. The shifts of metal–metal bonds in GaSe and InSe had the right sign and were 33% too small, but are too few for a test. No shift at a vacancy or a hydride was checked.", "series": "XPS shifts: added H atoms in amorphous In–Ga–Zn oxide (In:Ga:Zn = 1:3:6)", "cell": {"name": "cell 8, site 78", "atoms_with_no_defect": "In7 Ga21 Zn42 O84", "side_Å": 12.48, "film's_density_g/cm³": 5.44}, "charge": "−1", "hydrogen_is": "a hydroxyl", "atoms_within_4_Å_of_the_defect_or_described_below,_by_their_numbers_in_this_cell,_xyz_in_Å": "H 154: 0.00 0.00 0.00; O 83: 0.69 0.13 0.67; Ga 13: -1.51 -1.05 -1.36; Zn 32: 0.66 -0.06 -2.25; O 88: -2.03 1.49 0.19; Zn 39: 1.84 -1.41 1.08; Zn 65: 0.47 0.46 2.65; Zn 56: -0.56 2.62 0.73; Zn 58: -2.56 0.18 1.48; O 115: 2.24 1.07 -1.78; O 78: -2.81 -1.25 0.09; O 74: -1.53 -0.32 3.05; O 112: 0.10 2.33 2.53; Zn 29: 3.32 0.96 -0.14; O 97: 1.76 -3.04 -0.14; O 124: 1.74 -0.96 2.94; O 71: -1.40 -2.98 -1.34; O 142: 1.12 3.40 -0.01; O 132: 3.50 -0.99 0.01; Zn 36: 2.80 -2.06 -1.57; Ga 17: 0.21 -3.75 -0.90; O 91: -2.48 -0.60 -2.92; Zn 67: 1.85 2.90 -1.79; O 136: 3.10 1.63 1.72; O 117: 2.15 -1.16 -3.15", "about_this_form": ["Its H is bonded as at charge +1, and metals nearby trap the two further electrons. Except in Ga-rich films with no In, such forms nearly always lie over their site's form at +1 in HSE06, even with the Fermi level at the conduction edge."], "atoms": [{"line": "O 1s of atom 83", "is": "a hydroxyl's O", "neighbours_(and_how_many_O_each_metal_has)": "Zn at 1.96 Å (4 O), Zn at 2.01 Å (4 O); H at 0.969 Å", "from_the_defect_Å": 0.97, "in_the_perfect_film": "Ga at 1.85 Å (4 O), Zn at 1.93 Å (4 O), Zn at 1.97 Å (4 O)", "moved_from_there_Å": 1.78, "initial-state_shift_in_r²SCAN_eV": -0.24, "of_which_the_change_from_the_perfect_film_eV": -0.43, "shift_with_the_hole_eV": {"r²SCAN": 0.17, "LAK": 0.26, "HSE06": 0.13}}, {"line": "Ga 2p of atom 13", "is": "a metal with a share of the trapped electrons", "neighbours": "O at 1.89, 1.93 and 1.95 Å; nearest metal Zn at 2.55 Å", "from_the_defect_Å": 2.29, "in_the_perfect_film": "O at 1.85, 1.85, 1.87 and 1.87 Å; nearest metal Zn at 2.91 Å", "moved_from_there_Å": 0.36, "s_electrons_gained_in_r²SCAN": 0.12, "initial-state_shift_in_r²SCAN_eV": 0.04, "of_which_the_change_from_the_perfect_film_eV": -0.05, "shift_with_the_hole_eV": {"r²SCAN": -0.44, "LAK": -0.47, "HSE06": -0.5}}, {"line": "Zn 2p of atom 32", "is": "a metal with a share of the trapped electrons", "neighbours": "O at 2.00, 2.06 and 2.12 Å; nearest metal Ga at 2.55 Å", "from_the_defect_Å": 2.35, "in_the_perfect_film": "O at 1.93, 1.95, 2.01 and 2.02 Å; nearest metal Zn at 2.87 Å", "moved_from_there_Å": 0.27, "s_electrons_gained_in_r²SCAN": 0.07, "initial-state_shift_in_r²SCAN_eV": 0.6, "of_which_the_change_from_the_perfect_film_eV": 0.54, "shift_with_the_hole_eV": {"r²SCAN": 0.03, "LAK": 0.02, "HSE06": 0.0}}], "other_atoms_within_4_Å": {"columns": "the atom (and its neighbours), its distance from the defect in Å, its initial-state shift in r²SCAN, and the change in that from the perfect film, in eV", "rows": ["O 88 (GaZn2) 2.52 -0.11 -0.14", "Zn 39 (4 O) 2.56 0.05 -0.23", "Zn 65 (4 O, was 3 O) 2.73 -0.17 -1.00", "Zn 56 (4 O) 2.78 -0.24 -0.16", "Zn 58 (4 O) 2.96 -0.04 -0.07", "O 115 (Zn4) 3.05 -0.17 0.00", "O 78 (GaZn3) 3.08 -0.17 -0.15", "O 74 (GaZn3) 3.43 0.60 -0.08", "O 112 (InZn2) 3.44 -0.54 -0.32", "Zn 29 (4 O) 3.46 0.13 0.03", "O 97 (InGaZn2) 3.52 0.91 0.23", "O 124 (Zn3) 3.55 -0.61 -0.45", "O 71 (Ga2Zn2) 3.55 0.03 0.08", "O 142 (In2Zn2) 3.58 0.14 -0.04", "O 132 (GaZn3) 3.64 0.24 -0.04", "Zn 36 (4 O) 3.82 0.43 0.05", "Ga 17 (4 O) 3.86 0.09 0.07", "O 91 (Ga2Zn) 3.88 0.00 -0.45", "Zn 67 (4 O) 3.88 -0.26 0.02", "O 136 (InGaZn) 3.90 -0.03 -0.07", "O 117 (Zn4) 3.98 -0.01 -0.02"]}, "initial-state_shifts_in_r²SCAN_of_the_cell's_83_O_other_than_a_hydroxyl's": {"mean_change_from_the_perfect_film_of_the_13_within_4_Å_eV": -0.11, "greatest_eV": {"here": 1.14, "at_the_same_sites_in_the_perfect_film": 1.15}, "number_over_+0.8_eV": {"here": 2, "at_the_same_sites_in_the_perfect_film": 1}}, "rough_addition_to_the_shifts_beside_the_defect_if_it_were_alone,_with_no_background_or_free_carriers,_as_a_point_charge_in_the_film's_calculated_static_permittivity_eV": -0.23, "mean_seconds_for_one_hole_on_16_vCPUs,_with_the_last_two_starting_from_r²SCAN's_orbitals": {"the start in PBEsol": 301, "r²SCAN": 476, "LAK": 609, "HSE06": 3200}, "run_times": ["r²SCAN ground state, with core levels and field gradients, in VASP, 2 runs (154 to 155 atoms): 351 to 494 s each on 16 vCPUs (AMD EPYC).", "single points with a core hole in r²SCAN, then LAK, then HSE06, in VASP, 3 runs (155 atoms): 3,017 to 7,058 s each on 16 vCPUs (AMD EPYC, Intel Xeon).", "LAK ground state, with core levels and field gradients, in VASP (155 atoms): 528 s on 16 vCPUs (AMD EPYC).", "HSE06 ground state, with core levels and field gradients, in VASP (155 atoms): 2,696 s on 16 vCPUs (AMD EPYC)."]}